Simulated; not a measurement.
{"formula": "Sc3MgCo", "space_group": "P2_1/m", "property": "magnetic moments under pressure", "method": {"name": "r²SCAN, from cells of slightly less and more volume with the shape and atoms relaxed, at 0 K", "program": "dft", "known_error": "In our tests of r²SCAN on three strongly magnetic metals, the net moment's fall with pressure was within 12% of the measured one in two of them, but three times too small in YFe₂, and in 29 crystals whose d ln m/d ln V was 1 or more, another meta-GGA found no magnetic order in half, and typically differed by a factor of two in the rest."}, "notes": ["The remaining notes are on the crystal's structure and ground state.", "r²SCAN puts the magnetic metals Cr, Fe and Co too low in energy beside many of their compounds, so one that has been made can seem unstable, most of all where that element is among its competing phases.", "r²SCAN can give a metal moments that are too large, or that the real one lacks, and can choose the wrong order."], "caution": "The crystal's structure or ground state is in some doubt; see the notes after the results.", "structure": {"cell": {"a": 8.211, "b": 3.326, "c": 8.83, "beta": 116.51}, "sites": [["Sc", "2e", 0.0207, 0.25, 0.1755], ["Sc", "2e", 0.6405, 0.25, 0.788], ["Sc", "2e", 0.7848, 0.25, 0.459], ["Mg", "2e", 0.3217, 0.25, 0.8869], ["Co", "2e", 0.3842, 0.25, 0.4392]], "relaxed_in": "r²SCAN", "starting_structure": "a calculated one from the Alexandria database"}, "values": {"log_moment_slope_with_log_volume": 1.05, "hydrostatic_bulk_modulus_GPa": 54.1}, "ground_state": {"method": "r²SCAN", "program": "dft", "energy_above_hull_meV_per_atom": 136, "magnetic_order": "ferromagnetic", "kind_of_order_is_decided_in_this_method": false}, "notes_on_the_results": {"notes": ["With 2% less and more volume (steps of 0.02 in ln V), and the shape and atoms relaxed, in the same magnetic order, the pressure changes by +1.13 and −1.04 GPa, which is a bulk modulus of 54.1 GPa. Each 1% of volume changes a by 0.31%, b by 0.38% and c by 0.27%, and the angles too.", "The integral of the spin density's size, which is 0.48 μB per atom, changes by −2.17% when squeezed and by +2.02% when stretched, so d ln m/d ln V is 1.05. The net moment changes by −0.026 and +0.029 μB per formula unit.", "The remaining notes are on the crystal's structure and ground state.", "The magnetic order is undecided, since the lowest states are too close to rank with confidence."]}, "run_times": {"this_property": ["r²SCAN relaxation in a fixed cell, 9 runs (10 atoms, 432 k-points, spin-polarised): from 57 s (2 steps) to 2.9 min (4 steps) on 16 vCPUs (Intel Xeon), summing to 16 min."]}}